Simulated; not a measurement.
{"series": "iPr-amd* → CH3CH(CH2)NC(CH3)NCH(CH3)CH3* + H* (iPr-amd is N,N'-diisopropylacetamidinate, C8H17N2), on the clean faces of conductors", "what_changes": "the face", "about": "These values are gathered from the members' own records, and the series may have further members that aren't given here. A pair of members is compared in the methods that have both. The methods disagree on it if two put it in opposite orders, each by more than any stated margin, and it's otherwise too close to tell if one is within that margin. Signs are counted likewise. A percentage is null where the mean size is within the margin. Agreement between methods doesn't show that they're right.", "quantities": [{"quantity": "the reaction's energy, in eV"}, {"quantity": "the barrier, as the rise from the reactants to the highest of them, the top and the products, in eV", "methods_and_checks": ["Plane-wave PAW DFT. rev-vdW-DF2 made the structures and vibrations, from starts that learned potentials proposed, and r²SCAN+rVV10, optB88-vdW and RPBE are single points on those structures. optB88-vdW is close kin to rev-vdW-DF2, so their agreement shows little, and RPBE has no dispersion, so it binds large fragments too weakly. A star marks what is adsorbed. Each fragment is alone in its cell on a clean face, where a film that grows is crowded and rough. Energies are electronic, with no zero-point energy unless they say so. Against 15 barriers of small molecules on Ru, Rh, Ir and NiAl, derived from measurements (three are those of functionals that match molecular beams, one of them RPBE), the mean absolute error was 0.41 eV (46% of the mean size) in rev-vdW-DF2, 0.50 (55%) in r²SCAN+rVV10, 0.35 (39%) in optB88-vdW and 0.16 (18%) in RPBE. On average rev-vdW-DF2 put the 7 from the gas 0.56 eV (77%) too low, the 5 splittings on the surface 0.29 eV (31%) too low and the 3 recombinations 0.28 eV (22%) too high. In rev-vdW-DF2, 29 differences between them of over 0.2 eV (0.87 on average) were 58% off, and 86% had the right sign. So rev-vdW-DF2 missed our pass mark (0.2 eV and 25%, with differences under 50% off and 85% right in sign). RPBE met it. Trends between faces are barely tested. No measured case had a halogen, a precursor or a large ligand, or was on Mo or a silicide."], "members": [{"member": "Co(0001)", "note": "The top changes the cell's moment by -1.7 μB in rev-vdW-DF2, but by +0.4 in r²SCAN+rVV10, so their magnetic states may differ.", "rev-vdW-DF2": 0.77, "r²SCAN+rVV10": 0.87, "optB88-vdW": 0.94}, {"member": "CoAl(110)", "note": "The top had the program's warning on its electronic state: unconfirmed nonmagnetic state.", "rev-vdW-DF2": 0.37, "r²SCAN+rVV10": 0.28, "optB88-vdW": 0.47}, {"member": "CoSi(100)", "rev-vdW-DF2": 0.58, "r²SCAN+rVV10": 0.54, "optB88-vdW": 0.67}, {"member": "NiAl(110)", "rev-vdW-DF2": 1.2, "r²SCAN+rVV10": 1.14, "optB88-vdW": 1.31}, {"member": "NiSi(010)", "rev-vdW-DF2": 0.99, "r²SCAN+rVV10": 1.0, "optB88-vdW": 1.09}, {"member": "θ-CuAl₂(001)", "rev-vdW-DF2": 1.39, "r²SCAN+rVV10": 1.4, "optB88-vdW": 1.44}]}]}